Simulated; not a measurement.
{"series": "Ti (in place of Al) paired with another guest in Al", "what_changes": "the other guest", "about": "These values are gathered from the members' own records, and the series may have further members that aren't given here. A pair of members is compared in the methods that have both. The methods disagree on it if two put it in opposite orders, each by more than any stated margin, and it's otherwise too close to tell if one is within that margin. Signs are counted likewise. A percentage is null where the mean size is within the margin. Agreement between methods doesn't show that they're right.", "quantities": [{"quantity": "the greatest binding energy among the forms calculated, positive where the two attract, in eV", "methods_and_checks": ["Plane-wave PAW DFT in VASP 6.6.1, at 0 K and with no zero-point energy, in one periodic supercell of the ideal crystal. The learned potential PET-MAD proposed starts, and r²SCAN relaxed them. PBEsol and RPBE are single points on those structures, scaled to each one's own volume, and might themselves prefer others. r²SCAN is corrected to a denser k-mesh, on which the other two ran self-consistently. All three share r²SCAN's correction for elastic images. Against five measured pairs of substitutional metals in Cu and Ag, r²SCAN's mean error is 0.03 eV (29%), and it missed our mark on their differences, so close members may be out of order. It binds six measured pairs with interstitial guests in Nb and Ta 8 to 80% too weakly, which met our mark for two interstitials, and missed it for an interstitial with a substitutional guest. Compounds haven't been checked. In three tests in Al and Cu, a larger cell moved r²SCAN's values by 0.001 to 0.08 eV (2 to 60%)."], "members": [{"member": "B (between the sites)", "note": "r²SCAN's are 2.18 Å apart. Its own record lists doubts.", "r²SCAN": 0.313, "PBEsol": 0.297, "RPBE": 0.284}, {"member": "Cu (in place of Al)", "note": "r²SCAN's are 4.85 Å apart. Its own record lists doubts.", "r²SCAN": 0.033, "PBEsol": 0.034, "RPBE": 0.029}, {"member": "F (off-centre in a vacancy of Al)", "note": "r²SCAN's are 3.52 Å apart. Its own record lists doubts.", "r²SCAN": 0.1, "PBEsol": 0.101, "RPBE": 0.087}, {"member": "H (between the sites)", "note": "r²SCAN's are 1.79 Å apart. Its own record lists doubts.", "r²SCAN": 0.328, "PBEsol": 0.359, "RPBE": 0.29}, {"member": "Mn (in place of Al)", "note": "r²SCAN's are 3.92 Å apart. Its own record lists doubts.", "r²SCAN": 0.039, "PBEsol": 0.064, "RPBE": 0.049}, {"member": "N (between the sites)", "note": "r²SCAN's are 4.34 Å apart. Its own record lists doubts.", "r²SCAN": 0.133, "PBEsol": 0.131, "RPBE": 0.12}, {"member": "O (between the sites)", "note": "r²SCAN's are 4.33 Å apart. Its own record lists doubts.", "PBEsol": 0.093, "RPBE": 0.082}, {"member": "P (in place of Al)", "note": "r²SCAN's are 2.57 Å apart.", "r²SCAN": 0.179, "PBEsol": 0.175, "RPBE": 0.168}, {"member": "S (off-centre in a vacancy of Al)", "note": "r²SCAN's are 2.47 Å apart. Its own record lists doubts.", "r²SCAN": 0.241, "PBEsol": 0.228, "RPBE": 0.189}, {"member": "Ti (in place of Al)", "note": "r²SCAN's are 3.85 Å apart.", "r²SCAN": 0.149, "PBEsol": 0.134, "RPBE": 0.129}]}, {"quantity": "the binding energy of the closest form calculated (r²SCAN's lowest of any within 0.15 Å of the least distance), positive where the two attract, in eV", "methods_and_checks": ["Plane-wave PAW DFT in VASP 6.6.1, at 0 K and with no zero-point energy, in one periodic supercell of the ideal crystal. The learned potential PET-MAD proposed starts, and r²SCAN relaxed them. PBEsol and RPBE are single points on those structures, scaled to each one's own volume, and might themselves prefer others. r²SCAN is corrected to a denser k-mesh, on which the other two ran self-consistently. All three share r²SCAN's correction for elastic images. Against five measured pairs of substitutional metals in Cu and Ag, r²SCAN's mean error is 0.03 eV (29%), and it missed our mark on their differences, so close members may be out of order. It binds six measured pairs with interstitial guests in Nb and Ta 8 to 80% too weakly, which met our mark for two interstitials, and missed it for an interstitial with a substitutional guest. Compounds haven't been checked. In three tests in Al and Cu, a larger cell moved r²SCAN's values by 0.001 to 0.08 eV (2 to 60%)."], "members": [{"member": "B (between the sites)", "note": "r²SCAN's are 2.18 Å apart. Its own record lists doubts.", "r²SCAN": 0.313, "PBEsol": 0.297, "RPBE": 0.284}, {"member": "Cu (in place of Al)", "note": "r²SCAN's are 2.91 Å apart. Its own record lists doubts.", "r²SCAN": -0.053, "PBEsol": -0.051, "RPBE": -0.058}, {"member": "F (off-centre in a vacancy of Al)", "note": "r²SCAN's are 2.12 Å apart. Its own record lists doubts.", "r²SCAN": -0.132, "PBEsol": -0.146, "RPBE": -0.154}, {"member": "H (between the sites)", "note": "r²SCAN's are 1.79 Å apart. Its own record lists doubts.", "r²SCAN": 0.328, "PBEsol": 0.359, "RPBE": 0.29}, {"member": "Mn (in place of Al)", "note": "r²SCAN's are 2.89 Å apart. Its own record lists doubts.", "r²SCAN": -0.098, "PBEsol": -0.088, "RPBE": -0.088}, {"member": "N (between the sites)", "note": "r²SCAN's are 1.92 Å apart. Its own record lists doubts.", "r²SCAN": -0.138, "PBEsol": -0.114, "RPBE": -0.123}, {"member": "O (between the sites)", "note": "r²SCAN's are 2.04 Å apart. Its own record lists doubts.", "PBEsol": -0.154, "RPBE": -0.161}, {"member": "P (in place of Al)", "note": "r²SCAN's are 2.57 Å apart.", "r²SCAN": 0.179, "PBEsol": 0.175, "RPBE": 0.168}, {"member": "S (off-centre in a vacancy of Al)", "note": "r²SCAN's are 2.47 Å apart. Its own record lists doubts.", "r²SCAN": 0.241, "PBEsol": 0.228, "RPBE": 0.176}, {"member": "Ti (in place of Al)", "note": "r²SCAN's are 2.86 Å apart.", "r²SCAN": -0.167, "PBEsol": -0.16, "RPBE": -0.158}]}]}